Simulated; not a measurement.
{"formula": "Lu2Ti4O11", "space_group": "C2/c", "property": "point defect", "of": {"defect": "interstitial Ti"}, "method": {"name": "DD-RSH-CAM supercell at one k-point, with the atoms held where r²SCAN left them after a search in PBEsol, and corrected for its size", "program": "VASP 6.6.1, with our DFT code for the band gap and the permittivities, and pydefect 0.10.1 for the correction"}, "notes": ["Charges from +4 to −2 were calculated, in a supercell of 102 atoms whose images lie 10.0 Å apart. There, at one mean-value k-point, away from Γ, VASP relaxed 23 defect structures with PBEsol, and then, with r²SCAN, the best at each charge that the defect held. A relaxation stops, often at its first step in the second functional, once it is predicted to gain under 4 meV more in the first or 8 meV in the second, and that gain is counted. One that runs out of steps may have up to 50 meV left. The size correction (after Kumagai and Oba) uses a static permittivity of 18 to 47 by axis.", "Only its likeliest places were calculated, so a lower one may have been missed.", "The remaining notes are on the crystal's structure and ground state.", "In a wide-gap oxide of Ti, V, Nb, Ta, Mo or W, the gap in r²SCAN is typically 0 to 15% below the measured edge of absorption, by our tests."], "caution": "Some of these results are doubtful; see the notes after them.", "values": {"stable_charges": null, "transition_levels": null}, "structure": {"cell": {"a": 13.235, "b": 4.991, "c": 12.79, "beta": 111.08}, "sites": [["Lu", "8f", 0.1883, -0.0021, 0.1156], ["Ti", "8f", 0.0319, 0.4815, 0.4031], ["Ti", "8f", 0.1118, 0.0161, 0.8236], ["O", "4e", 0, 0.6819, 0.25], ["O", "8f", 0.0427, 0.1607, 0.1681], ["O", "8f", 0.0763, 0.3504, 0.5551], ["O", "8f", 0.1275, 0.2024, 0.9545], ["O", "8f", 0.1641, 0.3103, 0.39], ["O", "8f", 0.2202, 0.1539, 0.7885]], "relaxed_in": "r²SCAN", "starting_structure": "a guess, made by putting other elements into another crystal's structure, and relaxing or resizing it with learned potentials"}, "ground_state": {"method": "r²SCAN", "program": "our DFT code", "energy_above_hull_meV_per_atom": 5, "magnetic_order": "none"}, "notes_on_the_results": {"notes": ["VASP then ran DD-RSH-CAM on seven of the defect's structures and on the perfect cell, with the atoms held. Those are the states that were stable in r²SCAN or might become so, with any other spin that lay lowest in PBEsol but that neither of the two could hold, and the hybrid hasn't tested any other charge. The valence-band top is the perfect cell's highest level, moved by r²SCAN's step from its k-point to the true top, and the gap of 6.0 eV is DD-RSH-CAM's by our DFT code. DD-RSH-CAM's share of exact exchange falls from 100% at short range to 20% at long range, which is the inverse of the crystal's electronic permittivity, and is half way between at 0.3 Å. Where a band edge is made of d levels whose shell isn't full, DD-RSH-CAM's gap can be far too wide: by 1 to 3 eV in the monoxides from MnO to NiO (Liu et al., 2020, J. Phys.: Condens. Matter 32, 015502). In our tests it is 0.7 eV too wide in TiO₂, whose shell is empty, and in LiCoO₂, whose cobalt has no moment, it is 6.5 eV where HSE06 gives 4.2.", "Its levels in DD-RSH-CAM aren't settled, since not every run finished soundly.", "Counting from the valence-band top, the study from r²SCAN's energies, in HSE06's gap of 4.8 eV, has (+4/+3) at 3.37 eV; (+3/+2) at 3.61 eV; (+2/−1) at 4.15 eV. That puts (+4/+3) 1.43 eV, (+3/+2) 1.20 eV and (+2/−1) 0.66 eV below HSE06's conduction-band bottom.", "These further numbers aren't settled. By DD-RSH-CAM's own states, at +4, +3, +2 and 0, (+4/+3) lies 2.03 eV below the conduction-band bottom, (+3/+2) lies 1.43 eV below the conduction-band bottom and (+2/0) lies 1.36 eV below the conduction-band bottom."], "on_the_method": {"known_error": "This sort of defect wasn't checked systematically, but donors' levels deeper than 0.1 eV were 0.4 eV from measured ones on average, and anion vacancies' 0.2 eV."}}, "run_times": {"this_property": ["Our DFT code, r²SCAN DFPT permittivity and Born charges with their ground state (34 atoms, 30 k-points, further k-points of its own for the field's response): 49 s on 16 vCPUs (Intel Xeon).", "Our DFT code, RPA@r²SCAN dielectric matrix at one q-point with its ground state (34 atoms, 3 k-points, 1,644 empty bands, 150 eV screening cutoff): 51 s on 16 vCPUs (AMD EPYC).", "Our DFT code, DD-RSH-CAM single point (34 atoms, 25 k-points): 3.8 min on 16 vCPUs (Intel Xeon).", "Our DFT code, DD-RSH-CAM's screened stand-in single point with band energies (34 atoms, 25 k-points, bands at 5 k-points): 4.0 min on 16 vCPUs (AMD EPYC).", "Our DFT code, r²SCAN single point (34 atoms, 30 k-points): 36 s on 4 vCPUs (Intel Xeon).", "Our DFT code, HSE06 single point with band energies (34 atoms, 25 k-points, bands at 5 k-points): 3.6 min on 16 vCPUs (AMD EPYC).", "Our DFT code, r²SCAN single point with band energies (34 atoms, 54 k-points, bands at 4 k-points): 7 s on 16 vCPUs (AMD EPYC).", "Our DFT code, r²SCAN DFPT Γ-point phonons, permittivity and Born charges with their ground state (34 atoms, 30 k-points, further k-points of its own for the field's response): 2.1 min on 16 vCPUs (AMD EPYC).", "pydefect, finite-size charge corrections, 28 runs: 2 to 4 s each on 4 vCPUs, summing to 67 s.", "Its runs, timed or not, include those on the perfect crystal, and the semilocal search for the defect's structures."]}}